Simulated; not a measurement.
{"formula": "Ag2BiS3", "space_group": "P-1", "property": "electric field gradients and quadrupole couplings", "method": {"name": "r²SCAN", "program": "dft", "known_error": "In our tests on 74 crystals, 83 quadrupole couplings of various elements lay typically 10% from the measured ones, and within 25% four times in five, though small ones can be far off."}, "notes": ["The gradients are for atoms at rest. Vzz is the tensor's principal value of largest size. A coupling is the size of eQVzz/h, for the isotope's tabulated quadrupole moment Q (Stone, IAEA, INDC(NDS)-0833, 2021, and for Bi arXiv:2503.19488). A site's number counts its element's sites in the structure's order. The gradients are calculated with harder PAW data than usual, which can change the gradients at elements other than Bi by about a tenth.", "Spin–orbit coupling is left out, which can move the gradients at and beside Bi. In our tests it moved some heavy elements' by next to nothing, and Bi's in Bi₂Se₃ by over half."], "structure": {"cell": {"a": 6.635, "b": 6.851, "c": 6.779, "alpha": 60.54, "beta": 71.96, "gamma": 82.07}, "sites": [["Ag", "1a", 0, 0, 0], ["Ag", "1f", 0.5, 0, 0.5], ["Ag", "2i", -0.0081, 0.6558, 0.678], ["Bi", "2i", 0.4965, 0.6648, 0.1721], ["S", "2i", 0.2326, 0.0451, 0.2228], ["S", "2i", 0.2012, 0.3297, 0.6234], ["S", "2i", 0.2864, 0.6823, 0.8594]], "relaxed_in": "r²SCAN", "starting_structure": "a calculated one from the Alexandria database"}, "values": {"sites": {"Ag1": {"Vzz_1e21_V_per_m2": 4.31, "asymmetry": 0.49}, "Ag2": {"Vzz_1e21_V_per_m2": -9.78, "asymmetry": 0.1}, "Ag3": {"Vzz_1e21_V_per_m2": 7.74, "asymmetry": 0.67}, "Bi": {"Vzz_1e21_V_per_m2": -9.55, "asymmetry": 0.27, "Vzz_axis": "at 35° to its shortest bond (to S)", "isotope": "209Bi", "quadrupole_coupling_size_MHz": 97.4, "highest_NQR_line_MHz": 16.1}, "S1": {"Vzz_1e21_V_per_m2": -3.01, "asymmetry": 0.11, "isotope": "33S", "quadrupole_coupling_size_MHz": 5.06, "highest_NQR_line_MHz": 2.53}, "S2": {"Vzz_1e21_V_per_m2": -4.26, "asymmetry": 0.39, "isotope": "33S", "quadrupole_coupling_size_MHz": 7.15, "highest_NQR_line_MHz": 3.67}, "S3": {"Vzz_1e21_V_per_m2": -2.21, "asymmetry": 0.67, "isotope": "33S", "quadrupole_coupling_size_MHz": 3.72, "highest_NQR_line_MHz": 1.99}}}, "ground_state": {"method": "r²SCAN", "program": "dft", "energy_above_hull_meV_per_atom": 43, "magnetic_order": "none"}, "notes_on_the_results": {"notes": ["By Löwdin's projections, Bi's p orbital along the axis of Vzz holds 0.77 electrons, and the two across it 0.74 each on average. These counts move charge from anions to cations, so they compare only between sites with like neighbours, and to about 0.03 electron. In our tests an imbalance of under 0.2 electron followed the gradient poorly.", "At Ag1, Ag2, Ag3, S1, S2 and S3, a coarser mesh of k-points may change the gradient by up to a quarter, or by 0.04 × 10²¹ V/m² where it is small."]}, "run_times": {"this_property": ["r²SCAN single point with electric field gradients, 2 runs (12 atoms, 800 eV cutoff): 59 s (392 k-points) and 2.2 min (880 k-points) on 16 vCPUs (AMD EPYC).", "r²SCAN single point (12 atoms, 392 k-points): 29 s on 16 vCPUs (AMD EPYC).", "Together these used 59 vCPU-minutes."]}}